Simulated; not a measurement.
{"formula": "YAl3O6", "space_group": "C2/c", "property": "electric field gradients and quadrupole couplings", "method": {"name": "r²SCAN", "program": "dft", "known_error": "In our tests on 74 crystals, 83 quadrupole couplings of various elements lay typically 10% from the measured ones, and within 25% four times in five, though small ones can be far off."}, "notes": ["The gradients are for atoms at rest. Vzz is the tensor's principal value of largest size. A coupling is the size of eQVzz/h, for the isotope's tabulated quadrupole moment Q (Stone, IAEA, INDC(NDS)-0833, 2021). A site's number counts its element's sites in the structure's order.", "The remaining notes are on the crystal's structure and ground state.", "The gap in r²SCAN is typically 20 to 30% too narrow, by our tests."], "caution": "The crystal's structure or ground state is in some doubt; see the notes after the results.", "structure": {"cell": {"a": 9.83, "b": 8.524, "c": 5.253, "beta": 104.29}, "sites": [["Y", "4e", 0, 0.1819, 0.25], ["Al", "4e", 0, 0.5869, 0.25], ["Al", "8f", 0.2141, 0.1011, 0.7844], ["O", "8f", 0.1015, 0.4113, 0.1199], ["O", "8f", 0.1255, 0.2711, 0.6566], ["O", "8f", 0.1399, -0.0329, 0.5326]], "relaxed_in": "r²SCAN", "starting_structure": "a calculated one from the Alexandria database"}, "values": {"sites": {"Y": {"Vzz_1e21_V_per_m2": 8.28, "asymmetry": 0.47}, "Al1": {"Vzz_1e21_V_per_m2": -0.71, "asymmetry": 0.46, "Vzz_axis": "at 43° to its shortest bond (to O)", "isotope": "27Al", "quadrupole_coupling_size_MHz": 2.5, "highest_NQR_line_MHz": 0.723}, "Al2": {"Vzz_1e21_V_per_m2": -1.91, "asymmetry": 0.54, "Vzz_axis": "at 28° to its shortest bond (to O)", "isotope": "27Al", "quadrupole_coupling_size_MHz": 6.78, "highest_NQR_line_MHz": 1.93}, "O1": {"Vzz_1e21_V_per_m2": -2.93, "asymmetry": 0.65, "isotope": "17O", "quadrupole_coupling_size_MHz": 1.81, "highest_NQR_line_MHz": 0.509}, "O2": {"Vzz_1e21_V_per_m2": 3.66, "asymmetry": 0.72, "isotope": "17O", "quadrupole_coupling_size_MHz": 2.27, "highest_NQR_line_MHz": 0.629}, "O3": {"Vzz_1e21_V_per_m2": -1.72, "asymmetry": 0.47, "isotope": "17O", "quadrupole_coupling_size_MHz": 1.06, "highest_NQR_line_MHz": 0.306}}}, "ground_state": {"method": "r²SCAN", "program": "dft", "energy_above_hull_meV_per_atom": 42, "magnetic_order": "none"}, "notes_on_the_results": {"notes": ["By Löwdin's projections, Al1's p orbital along the axis of Vzz holds 0.42 electrons, and the two across it 0.41 each on average; Al2's p orbital along the axis of Vzz holds 0.42 electrons, and the two across it 0.40 each on average. These counts move charge from anions to cations, so they compare only between sites with like neighbours, and to about 0.03 electron. In our tests an imbalance of under 0.2 electron followed the gradient poorly.", "The remaining notes are on the crystal's structure and ground state.", "The crystal's relaxation moved far from the starting structure."]}, "run_times": {"this_property": ["r²SCAN single point with electric field gradients (20 atoms, 180 k-points): 6 s on 16 vCPUs (AMD EPYC).", "r²SCAN single point (20 atoms, 180 k-points): 6 s on 16 vCPUs (AMD EPYC).", "Together these used 3.2 vCPU-minutes."]}}